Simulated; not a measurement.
{"formula": "Ba4YU3O12", "space_group": "C2/m", "property": "relaxed structure and formation energy", "method": {"name": "r²SCAN+U (U = 1 eV on uranium)", "program": "dft", "known_error": "On oxides and halides of Ce and uranium in our tests, it missed measured formation enthalpies by 0.04 eV per atom on average."}, "notes": ["A learned potential took the relaxation's first steps, and DFT finished it. No distortion of lower symmetry was looked for, except any that an order of spins or orbitals brings, so the crystal may be unstable against one.", "The values with spin–orbit coupling rest on a further run, with no atom moved and the spins started along c. All the others leave it out.", "The hull is built from a list of measured and predicted phases of these elements, in the same method. Most of those were relaxed by a learned potential and then loosely by DFT, which in a few left the potential's cell as it was.", "The energies of the metals with a U, and of O₂, F₂ and Cl₂, each have a shift that is fitted to measured formation enthalpies.", "A label such as Ba1 counts that element's sites, in the structure's order.", "Our list of phases has no other structure of this formula, so none was compared.", "The moments on uranium are the spins alone, without the orbital moment, which opposes the spin and is usually as large or larger. The real moments on uranium, and their order, may be quite different, or they may vanish.", "Uranium has no stable isotope, so this crystal is radioactive.", "The formation energy isn't corrected for spin–orbit coupling.", "In our tests on UO₂, CeO₂ and CeF₃, the gap in r²SCAN+U was about 1 to 3 eV too narrow (against the measured gaps in Chen and Kaltsoyannis, J. Phys. Chem. C 126, 11426, 2022; Lukens et al., Chemical Science, 2023; and Itoh et al., Journal of Luminescence, 2009).", "With spin–orbit coupling a gap in r²SCAN+U is usually too narrow, so it needn't be nearer the real one than the gap without.", "r²SCAN+U can choose the wrong magnetic order, or give one to a crystal that really has none.", "With a U, an order of the f orbitals can distort a crystal far more than it really does."], "caution": "Some of these results are doubtful; see the notes after them.", "structure": {"cell": {"a": 8.743, "b": 12.496, "c": 7.605, "beta": 124.75}, "sites": [["Ba", "2a", 0, 0, 0], ["Ba", "2b", 0, 0.5, 0], ["Ba", "4f", 0.25, 0.25, 0.5], ["Y", "2c", 0, 0, 0.5], ["U", "2d", 0, 0.5, 0.5], ["U", "4e", 0.25, 0.25, 0], ["O", "4g", 0, 0.2135, 0], ["O", "4i", 0.2241, 0, 0.4314], ["O", "8j", 0.0783, 0.3778, 0.7382], ["O", "8j", 0.1614, 0.1286, 0.7509]], "relaxed_in": "r²SCAN+U (U = 1 eV on uranium)", "before_relaxation": {"source": "a calculated one from the Alexandria database", "space_group": "Im-3m", "cell": {"a": 8.872}, "sites": [["Ba", "8c", 0.25, 0.25, 0.25], ["Y", "2a", 0, 0, 0], ["U", "6b", 0, 0.5, 0.5], ["O", "12d", 0.25, 0, 0.5], ["O", "12e", 0.2558, 0, 0]]}}, "values": {"formation_energy_eV_per_atom": -3.504, "energy_above_hull_meV_per_atom": 17, "band_gap_eV": 1.19, "gap_is_direct": true, "least_direct_gap_eV": 1.19, "density_g_per_cm3": 7.51, "volume_Å3_per_atom": 17.07, "magnetic_order": "ferromagnetic", "kind_of_order_is_decided_in_this_method": false, "net_moment_μB_per_formula_unit": 5.0, "band_gap_with_spin_orbit_eV": 0.92, "dimensions_of_bonding": 3, "is_polar": false, "nearest_neighbours_Å": {"U–O": 2.16, "Y–O": 2.27, "Ba–O": 2.67}, "neighbours": {"Ba1": "12 O (4 at 2.67 to 2.70 and 8 at 3.35 to 3.39 Å) [distorted BaO₁₂ cuboctahedron]", "Ba2": "8 O (4 at 2.88 and 4 at 2.92 Å) [BaO₈ cube; 4 more O at 3.55 to 3.58 Å]", "Ba3": "12 O at 2.85 to 3.34 Å", "Y": "6 O (4 at 2.27 and 2 at 2.30 Å) [YO₆ octahedron]", "U1": "6 O at 2.16 Å [UO₆ octahedron]", "U2": "6 O (2 at 2.19, 2 at 2.23 and 2 at 2.32 Å) [UO₆ octahedron]", "O1": "2 U at 2.23 Å (156° apart) and 3 Ba (1 at 2.67 and 2 at 3.16 Å)", "O2": "1 U at 2.16 Å, 1 Y at 2.30 Å and 3 Ba (1 at 2.70 and 2 at 3.15 Å)", "O3": "2 U at 2.16 and 2.32 Å (162° apart) and 4 Ba (2 at 2.85 to 2.88 and 2 at 3.34 to 3.39 Å)", "O4": "1 U at 2.19 Å, 1 Y at 2.27 Å and 4 Ba (2 at 2.87 to 2.92 and 2 at 3.32 to 3.35 Å)"}, "shortest_distances_of_other_pairs_Å": {"Ba–Y": 3.8, "Ba–U": 3.8}, "lowest_mixture_of_other_formulas": [{"formula": "BaUO3", "space_group": "Pnma", "share_of_atoms": 0.5, "formation_energy_eV_per_atom": -3.439, "structure_is_from": "the Materials Project"}, {"formula": "Ba2YUO6", "space_group": "I4/m", "share_of_atoms": 0.5, "formation_energy_eV_per_atom": -3.604, "structure_is_from": "Alexandria"}], "energy_above_that_mixture_meV_per_atom": 17}, "notes_on_the_results": {"notes": ["The crystal's relaxation began in space group Im-3m with 20 atoms in the primitive cell, and didn't keep that symmetry.", "Through its 12 O, Ba1 shares faces with 6 Ba, 2 Y and 6 U, and corners with 8 Ba. Through its 8 O, Ba2 shares faces with 2 Ba, edges with 4 Ba, 2 Y and 6 U, and corners with 8 Ba. Through its 12 O, Ba3 shares faces with 4 Ba, 2 Y and 6 U, edges with 2 Ba, and corners with 12 Ba. Through its 6 O, Y shares faces with 6 Ba, edges with 2 Ba, and corners with 6 U. Through its 6 O, each U shares faces with 6 Ba, edges with 2 Ba, and corners with 2 Y and 4 U (U–O–U 156 to 162°).", "The formation energy is relative to bcc Ba, hcp Y (ferromagnetic in r²SCAN, unlike the real metal; the moments lower that metal by about 40 meV per Y atom), uranium's fitted energy and O₂'s fitted energy.", "The magnetic order is undecided, since the lowest states are too close to rank with confidence.", "The gap depends on the order: in r²SCAN+U and on the same k-points, another state, with opposed spins and no net moment, has a gap that is 0.08 eV wider.", "Occupations of the f shells' natural orbitals, out of 1 for each spin, with U = 1 eV on uranium: U2, majority 0.98, 0.97, 0.17, 0.14, 0.08, 0.06, 0.04 and minority 0.12, 0.11, 0.09, 0.05, 0.04, 0.03, 0.00; U1, majority 1.00, 0.25, 0.24, 0.22, 0.10, 0.09, 0.08 and minority 0.18, 0.17 × 2, 0.08 × 2, 0.07, 0.00. These 5f orbitals are found without spin–orbit coupling, which would mix them, so the real states are combinations of them.", "The electrons with a U may settle in several states, and this is the lowest that a search found in this cell. The orbitals with a U have less symmetry than the starting structure, and the atoms were free to follow.", "The band gap is direct, at the zone-boundary point k = (0, 0, 0.5). Both edges of the gap belong to the majority spin. The valence bands are as high at Γ, to within 0.01 eV. Here k is in the reciprocal axes of the conventional cell."]}, "run_times": {"relaxation_and_ground_state": ["The learned potential PET-OMat, first guess at the structure, which DFT may not use (20 atoms): 10 s on 4 vCPUs (Intel Xeon).", "r²SCAN+U single point, 7 runs (20 atoms): from 27 s to 2.3 min (both of those: 3×3×3 k-mesh, spin-polarised) on 4 vCPUs (Intel Xeon), summing to 8.8 min.", "r²SCAN+U single point, 37 runs: from 19 s (20 atoms, 108 k-points, spin-polarised, light settings) to 6.9 min (40 atoms, 54 k-points, spin-polarised, light settings) on 16 vCPUs, summing to 96 min.", "r²SCAN+U search for the lowest filling of the orbitals, 4 runs (spin-polarised, light settings): from 58 s (20 atoms, 2×2×2 k-mesh) to 2.5 min (40 atoms, 4 k-points) on 4 vCPUs (Intel Xeon), summing to 7.2 min.", "r²SCAN+U relaxation, 10 runs (spin-polarised): from 1.9 min (20 atoms, 5×5×5 k-mesh, 4 steps) to 39 min (40 atoms, 54 k-points, 25 steps) on 16 vCPUs (Intel Xeon), summing to 1.8 h.", "r²SCAN+U single point with band energies, 3 runs (20 atoms, spin-polarised): from 33 s (3×3×3 k-mesh, bands at 14 k-points) to 1.9 min (108 k-points, bands at 22 k-points) on 16 vCPUs (Intel Xeon), summing to 3.9 min.", "r²SCAN+U+SOC single point with band energies, 2 runs (20 atoms, 3×3×3 k-mesh): 2.0 min (bands at 14 k-points) and 26 min (with a search for the band edges over many further k-points) on 16 vCPUs.", "Together these used 64 vCPU-hours."]}}